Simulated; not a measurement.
{"formula": "K2La2PaSe6", "space_group": "C2/m", "property": "orbital make-up of the electronic states", "method": {"name": "r²SCAN+rVV10, with Löwdin's projections of the states", "program": "our DFT code", "known_error": "In our tests on 61 crystals, our DFT code and VASP agreed within 0.05 eV on a centre and 1 point on a share nine times in ten, but another choice of orbitals often changes a share by 10 to 60% of itself, and typically moves a centre by 0.1 eV, or by 0.3 for an early metal's d and 0.7 for a metal's p."}, "notes": ["Our DFT code projects the states on free atoms' orbitals, made orthogonal by Löwdin's method, and our own script averages over energy, so counts and shares are approximate.", "A shell's centre is the mean energy of the middle 80% of its filled states, over all its element's atoms, and its marks are the means around their 10% and 90% points. Its count includes its share of the bonds, so a formally empty shell has one too.", "Energies are from the valence-band top, and states are counted down to −12 eV, or −17 for K 3p, La 5d, Pa 6d and Se 4p. A shell may have gaps between its marks, so its centre is a mean and needn't be a level. Weight in a distant band can pull a mark far out, and the centre too.", "In reality the 5f states of Pa are much changed by spin–orbit coupling and by correlation, which are left out, so their figures are only a rough guide.", "The shares of the highest filled and the lowest empty state are means over any states that are degenerate with them. Those within 0.3 eV can differ, since a flatter band nearby can outweigh that state.", "The rest of the states lies in shells that aren't named, such as most elements' outer s, or in no orbital, as between the atoms. Most metals' empty p shells aren't projected on, so their neighbours' counts and shares take in part of that weight.", "The d shells of La and Pa are wide enough to take in part of the neighbours' states, so their weight in the filled states can be too high.", "The f shell of La is empty in the free atom, so its count is mixed in from other states, and its weight in the filled states depends much on the projection.", "r²SCAN puts the empty f levels of La too low, so their share of the lowest empty states can be too high.", "These states are calculated without spin–orbit coupling, which would split Se 4p.", "The remaining notes are on the crystal's structure and ground state.", "Few compounds of Pa have been made, so a missing competing phase is likelier than usual.", "A partly filled 5f shell has several states in r²SCAN, and a calculation can end in one that is up to 0.1 eV per atom above the lowest, with another gap and another ranking of the magnetic orders.", "r²SCAN puts the filled 5f levels of protactinium too high and the empty ones too low, so the real gap may be much wider than r²SCAN's.", "With spin–orbit coupling a gap in r²SCAN+rVV10 is usually too narrow, so it needn't be nearer the real one than the gap without.", "r²SCAN+rVV10 can choose the wrong magnetic order, or give one to a crystal that really has none."], "caution": "The crystal's structure or ground state is in some doubt; see the notes after the results.", "structure": {"cell": {"a": 7.56, "b": 12.969, "c": 8.001, "beta": 108.5}, "sites": [["K", "4g", 0, 0.1702, 0], ["La", "4h", 0, 0.3344, 0.5], ["Pa", "2c", 0, 0, 0.5], ["Se", "4i", 0.2456, 0, 0.2909], ["Se", "8j", 0.2296, 0.1608, 0.7089]], "relaxed_in": "r²SCAN+rVV10", "starting_structure": "a calculated one from the Alexandria database"}, "values": {"filled_shells": {"K 3p": {"electrons_per_atom": 6.0, "centre_eV": -14.57, "lower_mark_eV": -14.6, "upper_mark_eV": -14.5}, "La 5d": {"electrons_per_atom": 1.7, "centre_eV": null, "lower_mark_eV": null, "upper_mark_eV": -2.5}, "La 4f": {"electrons_per_atom": 0.2, "centre_eV": -2.34, "lower_mark_eV": -3.3, "upper_mark_eV": -1.9}, "Pa 6d": {"electrons_per_atom": 2.4, "centre_eV": null, "lower_mark_eV": null, "upper_mark_eV": -2.8}, "Pa 5f": {"electrons_per_atom": 1.8, "centre_eV": -1.02, "lower_mark_eV": -2.7, "upper_mark_eV": 0.0}, "Se 4p": {"electrons_per_atom": 4.7, "centre_eV": -2.88, "lower_mark_eV": -3.8, "upper_mark_eV": -2.1}}, "shares_within_0.3_eV_of_the_valence_band_top_percent": {"Pa 5f": 97, "La 5d": 2, "Se 4p": 1}, "shares_within_0.3_eV_of_the_conduction_band_bottom_percent": {"Pa 5f": 54, "La 5d": 26, "Se 4p": 6, "Pa 6d": 5, "La 4f": 4, "the rest": 5}, "shares_of_the_highest_filled_state_percent": {"Pa 5f": 99}, "shares_of_the_lowest_empty_state_percent": {"Pa 5f": 67, "La 5d": 24, "Se 4p": 2, "La 4f": 2, "the rest": 4}, "other_spins_edge_below_the_valence_band_top_eV": 1.81, "other_spins_edge_above_the_conduction_band_bottom_eV": 0.11, "top_and_bottom_have_opposite_spins": false}, "ground_state": {"method": "r²SCAN+rVV10", "program": "our DFT code", "energy_above_hull_meV_per_atom": 45, "magnetic_order": "ferromagnetic", "kind_of_order_is_decided_in_this_method": false}, "notes_on_the_results": {"notes": ["Part of La 5d lies far down, among the s bands, which pull its lower mark down to −11.4 eV, and can pull its centre too, which comes out at −3.86 eV, so neither is given as a value.", "Part of Pa 6d lies far down, among the s bands, which pull its lower mark down to −12.9 eV, and can pull its centre too, which comes out at −4.54 eV, so neither is given as a value.", "The highest energy at which K 3p holds most of the states is −14.50 eV, and the next band begins 1.05 eV above that.", "The remaining notes are on the crystal's structure and ground state.", "The ground state's moments on protactinium are the spins alone, without the orbital moments that spin–orbit coupling brings. The real moments on protactinium, and their order, may be quite different, or they may vanish.", "The magnetic order is undecided, since the lowest states are too close to rank with confidence. The spins lie 7.5 Å or more apart and hardly couple, so they would be paramagnetic at all but the lowest temperatures."]}, "run_times": {"this_property": ["Our DFT code, r²SCAN+rVV10 single point with density of states (11 atoms, 100 k-points, 648-point k-mesh for the density of states, spin-polarised): 2.0 min on 16 vCPUs (Intel Xeon)."]}}